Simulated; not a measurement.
{"formula": "Ba3AlHO4", "space_group": "Pnma", "property": "spin–orbit splittings at the band edges", "method": {"name": "r²SCAN with spin–orbit coupling", "program": "dft", "known_error": "In our tests on 11 semiconductors with no atom heavier than tellurium, r²SCAN's split-off energies were typically 5% under the measured ones (in Carrier and Wei, arXiv:cond-mat/0403409), while its gaps are usually too narrow, and its spin splittings have had only one test against measurement (Sakano et al., arXiv:1205.3005)."}, "notes": ["The bands, and so the gap, were made self-consistent with spin–orbit coupling, with no atom moved.", "The crystal has an inversion, which with time reversal keeps every level twofold, so no band's spins are split.", "Coordinates of k are in the reciprocal axes of the conventional cell.", "The remaining notes are on the crystal's structure and ground state.", "The gap in r²SCAN is typically 20 to 30% too narrow, by our tests."], "structure": {"cell": {"a": 10.483, "b": 8.173, "c": 7.255}, "sites": [["Ba", "4c", 0.0363, 0.25, 0.0982], ["Ba", "8d", 0.1649, 0.0256, 0.602], ["Al", "4c", 0.396, 0.25, 0.8105], ["O", "4c", 0.2316, 0.25, 0.8703], ["O", "4c", 0.4879, 0.25, 0.0163], ["O", "8d", 0.0725, 0.5659, 0.1944], ["H", "4c", 0.2696, 0.25, 0.3391]], "relaxed_in": "r²SCAN", "starting_structure": "a measured one from the Crystallography Open Database"}, "values": {"r²SCAN_gap_without_the_coupling_eV": 4.55, "r²SCAN_gap_with_the_coupling_eV": 4.55, "valence_top_at": "near k = (0.33, 0, 0)", "conduction_bottom_at": "Γ", "valence_spin_splitting_meV": 0, "valence_spin_splitting_coefficient_α_eV_Å": 0, "conduction_spin_splitting_meV": 0, "conduction_spin_splitting_coefficient_α_eV_Å": 0}, "ground_state": {"method": "r²SCAN", "program": "dft", "energy_above_hull_meV_per_atom": 0, "magnetic_order": "none"}, "notes_on_the_results": {"notes": ["Without the coupling, neither edge is a threefold level that lies clear of the other bands, so no split-off energy is given."]}, "run_times": {"this_property": ["r²SCAN+SOC single point with band energies (36 atoms, 24 k-points, with a search for the band edges over many further k-points): 46 s on 16 vCPUs (AMD EPYC)."]}}